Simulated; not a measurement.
{"formula": "Fe2RhPt", "space_group": "Pmmm", "property": "Bader charges", "method": {"name": "r²SCAN, with Bader's analysis of the density", "program": "our DFT code", "known_error": "In our tests on over 100 crystals, our DFT code's and VASP's mean charges of an element differed by 0.01 e in the median, and by about 0.3 e at most, in perchlorates, where our DFT code's match a calculation with all the electrons."}, "notes": ["A Bader charge is not an oxidation state: in a salt it's usually smaller, and in an alloy it also counts how the atoms share the space.", "Our own script averages the atoms' charges, and gives any maximum of the density on a bond between two like atoms of a non-metal or metalloid to those atoms.", "Electrons between the atoms, as in an electride, count as an atom's unless the density has a maximum there.", "The values leave out spin–orbit coupling.", "The remaining notes are on the crystal's structure and ground state.", "r²SCAN puts the magnetic metals Cr, Fe and Co too low in energy beside many of their compounds, so one that has been made can seem unstable, most of all where that element is among its competing phases.", "r²SCAN can give a metal moments that are too large, or that the real one lacks, and can choose the wrong order."], "values": {"mean_charges_e": {"Fe": 0.74, "Rh": -0.59, "Pt": -0.9}, "mean_basin_volumes_Å3": {"Fe": 10.0, "Rh": 15.9, "Pt": 18.1}}, "structure": {"cell": {"a": 2.793, "b": 3.463, "c": 5.595}, "sites": [["Fe", "2q", 0, 0, 0.2426], ["Rh", "1f", 0.5, 0.5, 0], ["Pt", "1h", 0.5, 0.5, 0.5]], "relaxed_in": "r²SCAN", "starting_structure": "a calculated one from the Alexandria database"}, "ground_state": {"method": "r²SCAN", "program": "our DFT code", "energy_above_hull_meV_per_atom": 23, "magnetic_order": "antiferromagnetic"}, "run_times": {"this_property": ["Our DFT code, r²SCAN single point with Bader charges (8 atoms, 810 k-points, spin-polarised): 22 s on 16 vCPUs (Intel Xeon)."]}}